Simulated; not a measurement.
{"formula": "LaEr3S6", "space_group": "P2_1/m", "property": "refractive index and optical absorption", "method": {"name": "r²SCAN by independent particles, moved to HSE06's gap, without excitons, local fields, phonons or spin–orbit coupling", "program": "our DFT code"}, "notes": ["The 4f electrons of Er are held in the core, so every transition from or to them is missing, and the real crystal can absorb light below these onsets. r²SCAN misplaces the f levels of La, so the transitions from or to them are unreliable.", "The onsets share the error of HSE06's gap. In our tests on six semiconductors with 4f electrons in the core, HSE06's gap was narrower than the measured one, mostly an edge of absorption, by 0.35 eV on average and by up to 0.6.", "The remaining notes are on the crystal's structure and ground state.", "Er is calculated as trivalent, with its 4f electrons held in the core, so their moment and levels are left out. Its PAW file is pslibrary's, regenerated with an added f projector that was set by agreement with VASP.", "The gap in r²SCAN is typically 20 to 30% too narrow, by our tests."], "caution": "Some of these results are doubtful; see the notes after them.", "structure": {"cell": {"a": 11.032, "b": 3.982, "c": 11.298, "beta": 108.88}, "sites": [["La", "2e", 0.0515, 0.25, 0.196], ["Er", "2e", 0.1613, 0.25, 0.5883], ["Er", "2e", 0.4457, 0.25, 0.3336], ["Er", "2e", 0.6786, 0.25, 0.001], ["S", "2e", 0.1219, 0.25, 0.9634], ["S", "2e", 0.3925, 0.25, 0.556], ["S", "2e", 0.4781, 0.25, 0.1111], ["S", "2e", 0.7287, 0.25, 0.7697], ["S", "2e", 0.8011, 0.25, 0.2514], ["S", "2e", 0.9179, 0.25, 0.5909]], "relaxed_in": "r²SCAN", "starting_structure": "a calculated one from the Materials Project"}, "values": {"refractive_index_at_long_wavelengths": 2.49, "electronic_permittivity": 6.18, "refractive_index_at_589_nm": 2.65, "refractive_index_at_589_nm_by_polarisation": {"at 3° from a": 2.63, "along b": 2.66, "nearly perpendicular to the ab plane": 2.66}, "birefringence_at_long_wavelengths": 0.022, "birefringence_at_589_nm": 0.027, "abbe_number": null, "onset_of_direct_absorption_at_1_per_μm_eV": 2.58, "onset_above_band_gap_eV": 0.77, "onset_of_direct_absorption_at_10_per_μm_eV": 3.72, "direct_absorption_at_589_nm_per_μm": 0.027, "efficiency_of_an_ideal_solar_cell_0.5_μm_thick_by_direct_absorption_percent": 8.4}, "ground_state": {"method": "r²SCAN", "program": "our DFT code", "energy_above_hull_meV_per_atom": 0, "magnetic_order_without_4f_moments": "none"}, "notes_on_the_results": {"notes": ["Every transition is moved up by 0.45 eV, which makes the least direct gap 1.81 eV, as in HSE06. That is also its band gap.", "The transition across r²SCAN's least direct gap, at Γ, is forbidden or nearly so: its Kane energy 2|p|²/m is under 0.01 eV. The first transition at that point whose mean Kane energy is 1 eV or more lies 1.74 eV higher.", "Direct absorption that is under 1 per μm, but can still matter in a thick piece, begins at the least direct gap of 1.81 eV.", "Some polarisation reaches 1 per μm at 2.43 eV, and at 2.69 eV all of them do, a spread of 0.25 eV. The first polarisation lies at 30° from c and the last along b, 90° apart.", "Up to 9 eV, the mean ε₂, smoothed, has peaks of 8.8 at 5.8 eV and 8.7 at 7.3 eV.", "Light of 589 nm lies above the direct gap, so the index there is the real part of a complex one, which we haven't tested and which can change fast with the wavelength. The mean index rises by 0.1555 from 656 to 486 nm, for an Abbe number of 10.6, which doesn't count, since the crystal absorbs at or near those wavelengths.", "Sunlight (AM1.5G) offers 19.3 mA/cm² above the band gap of 1.81 eV, of which a film 500 nm thick on a mirror, with no reflection at its front, absorbs 6.1. With only the radiative loss of a perfect absorber with that gap, a film's efficiency would be 8.4%."], "on_the_method": {"known_error": "We have no test with 4f electrons held in the core, and in our tests on 54 other crystals with direct gaps over 1.2 eV, it missed the refractive index measured below the gap by 3% on average."}}, "run_times": {"this_property": ["Our DFT code, HSE06 single point with band energies (20 atoms, 48 k-points, bands at 2 k-points): 6.7 min on 32 vCPUs (AMD EPYC).", "Our DFT code, r²SCAN single point with independent-particle optics, 2 runs (20 atoms, 48 k-points): 41 s (1 k-point for the optics, 84 empty bands) and 18 min (141 empty bands) on 4 vCPUs (AMD EPYC).", "Together these used 4.8 vCPU-hours."]}}